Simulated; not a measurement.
{"step": "CHCHCHCHC* → CHCHCH* + CHC*", "face": "Mo₅Si₃(110)", "about": "Part of a network of reactions for the thermal atomic layer deposition of Mo5Si3 on itself. The slab was cut from the crystal at rev-vdW-DF2's lattice (a = 9.661, c = 4.905 Å), and is 6.8 Å thick, with its lowest 39% of atoms held and Si outermost. In rev-vdW-DF2 it had the lowest surface energy of 18 endings of 3 low-index faces that aren't polar, each in its smallest cell, at chemical potentials midway between those of the film's equilibria with its two neighbouring solids. In rev-vdW-DF2's tests of this slab with Cl, CO and an adatom, a finer k-mesh than the energies' moved an energy of adsorption by up to 0.01 eV (0.7%), a wider cell (where the site was the same) by 0.010 eV (0.5%), and more held layers by 0.11 eV (5.8%), where the percentages are of those energies' mean size.", "method": "Plane-wave PAW DFT in our DFT code. rev-vdW-DF2 made the structures and vibrations, from starts that learned potentials proposed, and r²SCAN+rVV10, optB88-vdW and RPBE are single points on those structures. optB88-vdW is close kin to rev-vdW-DF2, so their agreement shows little, and RPBE has no dispersion, so it binds large fragments too weakly. A star marks what is adsorbed. Each fragment is alone in its cell on a clean face, where a film that grows is crowded and rough. Energies are electronic, with no zero-point energy unless they say so. The slab is Mo30Si24, with its lowest 21 atoms held, in a cell of 1.01 nm² by 22.5 Å, with a dipole correction. Its k-mesh is 2×2 shifted for structures and 3×3 for energies, which are extrapolated from a Gaussian smearing of 0.2 eV. Each energy had a search for lower electronic states. rev-vdW-DF2's also tested for a magnet, and the other methods have spin only where it found one. Wavenumbers are with the slab held still, so by the reduced mass the stretch of a bond to one of its atoms is too low, by up to about half where that atom is much the lighter. Reactants and products are each at their lowest found, and apart, from runs that aren't among those timed here. Atoms count as bonded within 1.22 times the sum of their covalent radii plus 0.1 Å, and hollows of different stacking aren't told apart.", "search": "The learned potential PET-MAD began 18 scans and 40 guesses with the bonds half made, and refined the lowest, which it also tried at 24 other places. Another learned potential climbed from 32 copies of the lowest tops. DFT tried 3 of the lowest paths, and a lower one may exist. Moves between sites and conformers are taken to be faster than the step. One calculator jumped between all these structures, which is the likely cause of any warning on its trajectory's energy.", "known_errors": ["Against 15 barriers of small molecules on Ru, Rh, Ir and NiAl, derived from measurements (three are those of functionals that match molecular beams, one of them RPBE), the mean absolute error was 0.41 eV (46% of the mean size) in rev-vdW-DF2, 0.50 (55%) in r²SCAN+rVV10, 0.35 (39%) in optB88-vdW and 0.16 (18%) in RPBE. On average rev-vdW-DF2 put the 7 from the gas 0.56 eV (77%) too low, the 5 splittings on the surface 0.29 eV (31%) too low and the 3 recombinations 0.28 eV (22%) too high. In rev-vdW-DF2, 29 differences between them of over 0.2 eV (0.87 on average) were 58% off, and 86% had the right sign. So rev-vdW-DF2 missed our pass mark (0.2 eV and 25%, with differences under 50% off and 85% right in sign). RPBE met it. Trends between faces are barely tested. No measured case had a halogen, a precursor or a large ligand, or was on Mo or a silicide.", "A random 162 steps were searched again on PET-MAD alone, about three times as hard and from another seed. In rev-vdW-DF2 its top was over 0.1 eV lower (about 14% of a typical barrier) in 24, and that much higher in 11. Only 10 of the lower ones were converged saddles that lead to the products, and those were at most 0.5 eV lower.", "As a test of the program alone, VASP made r²SCAN+rVV10 single points on the same structures for 1099 steps of smaller fragments without spin. Its barriers differed from our DFT code's by a mean 0.004 eV (0.6% of their mean size), and by at most 0.03."], "outcome": "The top is a saddle that was converged on DFT's forces, with a negative curvature along its mode. DFT relaxations from its two sides gave the structures before and after it. Those could stop at 0.05 eV/Å, so either may be a shelf and no true minimum.", "top_above_the_reactants_eV": {"rev-vdW-DF2": 1.31, "r²SCAN+rVV10": 1.38, "optB88-vdW": 1.26, "RPBE": 1.27, "range": "0.12 eV, 9% of their mean size (0.12 eV without RPBE)"}, "reaction_energy_eV": {"rev-vdW-DF2": 0.24, "r²SCAN+rVV10": 0.2, "optB88-vdW": 0.26, "RPBE": 0.43, "range": "0.23 eV, 81% of their mean size (0.06 eV without RPBE)", "signs": "agree"}, "rates": {"about": "By transition-state theory, at kT/h over the highest in free energy of the top and the two sides, with no tunnelling, diffusion or count of equivalent paths. Where two fragments meet, a constant is per site, and is to be multiplied by both coverages. The adsorbate's atoms vibrate harmonically on a rigid slab, with imaginary modes and those under 50 cm⁻¹ raised to that, which understates the entropy of what is loosely bound.", "°C": [200, 300, 400], "forward": {"rev-vdW-DF2_zero_point_change_to_the_top_eV": -0.11, "rev-vdW-DF2_prefactor_over_the_top_at_300_°C_per_s": "2.6e+13", "log10_rate_constant_per_s": {"rev-vdW-DF2": [0.5, 2.8, 4.5], "r²SCAN+rVV10": [-0.2, 2.2, 4.0], "optB88-vdW": [1.1, 3.3, 4.9], "RPBE": [0.9, 3.2, 4.8], "range": [1.3, 1.1, 0.9], "range_without_RPBE": [1.3, 1.1, 0.9]}}, "backward": {"rev-vdW-DF2_zero_point_change_to_the_top_eV": -0.04, "rev-vdW-DF2_prefactor_over_the_top_at_300_°C_per_s": "8.8e+12", "log10_rate_constant_per_s": {"rev-vdW-DF2": [1.9, 3.9, 5.3], "r²SCAN+rVV10": [0.8, 2.9, 4.4], "optB88-vdW": [2.8, 4.6, 5.9], "RPBE": [4.4, 5.9, 7.0], "range": [3.6, 3.0, 2.6], "range_without_RPBE": [2.0, 1.7, 1.5]}}}, "in_rev-vdW-DF2": {"apart": {"CHCHCHCHC*": "C to 2 Mo and 1 Si; C to 1 Mo; C to 1 Si (×2)", "CHCHCH*": "C to 1 Mo and 1 Si (×2); C to 1 Mo", "CHC*": "C to 2 Mo and 1 Si; C to 2 Mo"}, "along_the_path": {"before": {"eV_against_the_top_on_the_structures_mesh": -1.27, "parting_C2–C4_Å": 1.54, "bonded": "C to 2 Mo and 1 Si; C to 1 Mo; C to 1 Si (×2)"}, "top": {"eV_against_the_top_on_the_structures_mesh": 0.0, "parting_C2–C4_Å": 2.48, "bonded": "C to 2 Mo and 1 Si; C to 1 Mo; C to 1 Si (×2)"}, "after": {"eV_against_the_top_on_the_structures_mesh": -0.33, "parting_C2–C4_Å": 3.91, "bonded": "C to 2 Mo and 1 Si; C to 2 Mo; C to 1 Si (×2)"}}, "at_the_top": {"bonds_to_the_slab_Å": {"C1–Si(s)": [1.88], "C1–Mo(s)": [2.14, 2.3], "C2–Mo(s)": [2.15], "C4–Si(s)": [1.85], "C8–Si(s)": [1.84]}, "own_bonds_Å": {"C1–C2": 1.35, "C2–H3": 1.09, "C4–H5": 1.09, "C4–C6": 1.41, "C6–H7": 1.1, "C6–C8": 1.38, "C8–H9": 1.09}, "bader_charge_e": -2.7, "bader_charges_e": {"C1": -1.04, "C2": -0.29, "H3": 0.12, "C4": -0.78, "H5": 0.03, "C6": -0.0, "H7": 0.03, "C8": -0.8, "H9": 0.04}, "work_function_eV": {"clean": 4.92, "with_it": 4.52}, "d_band_centre_of_the_bonded_atoms_when_clean_eV": -0.32, "largest_move_of_a_slab_atom_Å": 0.17, "wavenumbers_cm-1": "314i 117 172 197 342 401 431 441 473 491 573 632 647 711 731 839 921 1045 1093 1231 1322 1364 1428 3010 3047 3077 3132", "structure_Å": "C1 0.00 0.00 0.35; C2 -0.02 1.17 1.01; H3 -0.44 1.55 1.94; C4 2.09 2.15 1.87; H5 2.61 1.36 2.44; C6 1.47 3.19 2.59; H7 1.50 3.16 3.69; C8 0.79 4.22 1.96; H9 0.36 5.03 2.54; Si(s) 1.11 -0.97 -0.81; Mo(s) 0.10 1.85 -1.02; Mo(s) -1.70 -0.26 -0.93; Si(s) 2.48 2.34 0.07; Si(s) 0.63 4.21 0.13"}}, "run_times": ["a search for a fragment's poses with the learned potential PET-MAD (63 atoms): 796 s on 16 vCPUs (Intel Xeon).", "a search for a step's saddles with the learned potential PET-MAD (63 atoms): 581 s on 16 vCPUs (AMD EPYC).", "rev-vdW-DF2 search for a saddle and its ends in our DFT code, with the learned potential PET-MAD choosing the steps, 2 runs (63 atoms): 326 to 469 s each on 16 vCPUs (AMD EPYC, Intel Xeon).", "rev-vdW-DF2 relaxation of a slab in our DFT code (54 atoms): 20 s on 16 vCPUs (AMD EPYC).", "rev-vdW-DF2 single point on a slab in our DFT code, with a search for lower electronic states, 3 runs (54 to 63 atoms): 14 to 321 s each on 16 vCPUs (AMD EPYC, Intel Xeon).", "r²SCAN+rVV10 single point on a slab in our DFT code, with a search for lower electronic states, 2 runs (54 to 63 atoms): 76 to 105 s each on 16 vCPUs (AMD EPYC, Intel Xeon).", "optB88-vdW single point on a slab in our DFT code, with a search for lower electronic states, 2 runs (54 to 63 atoms): 19 to 30 s each on 16 vCPUs (AMD EPYC).", "RPBE single point on a slab in our DFT code, with a search for lower electronic states, 2 runs (54 to 63 atoms): 16 to 47 s each on 16 vCPUs (AMD EPYC, Intel Xeon).", "searches for saddles and their ends with a learned potential, and not DFT (63 atoms): 41 s on one shared H100.", "rev-vdW-DF2 force constants of an adsorbate by finite differences in our DFT code, 2 runs (63 atoms): 444 to 504 s each on 16 vCPUs (AMD EPYC, Intel Xeon)."]}